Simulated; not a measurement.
{"formula": "Sb2(SO4)3", "space_group": "P2_1/c", "property": "effective masses", "method": {"name": "r²SCAN without spin–orbit coupling or phonons, as the bare bands' conductivity masses, averaged over each edge's carriers at 300 K", "program": "The DFT code and BoltzTraP2 26.3.1", "known_error": "We have no test on bands as narrow as its holes', whose masses depend strongly on the functional, and whose real carriers often hop as small polarons, while in our tests the electrons' masses of 12 semiconductors were 8% off HSE06's."}, "notes": ["A carrier's mass is the harmonic mean over directions.", "The distance to the next band is the least at one k-point, among the states within 0.1 eV of the edge.", "Spin–orbit coupling on its heavy atoms can change the masses markedly.", "Coordinates of k are in the reciprocal axes of the conventional cell.", "The remaining notes are on the crystal's structure and ground state.", "The gap in r²SCAN is typically 20 to 30% too narrow, by our tests.", "With spin–orbit coupling a gap in r²SCAN is usually too narrow, so it needn't be nearer the real one than the gap without."], "caution": "The crystal's structure or ground state is in some doubt; see the notes after the results.", "structure": {"cell": {"a": 13.169, "b": 4.822, "c": 17.804, "beta": 126.43}, "sites": [["Sb", "4e", 0.1223, 0.1969, 0.4429], ["Sb", "4e", 0.3487, 0.0552, 0.7793], ["S", "4e", 0.1625, 0.6297, 0.6091], ["S", "4e", 0.1779, 0.6759, 0.3306], ["S", "4e", 0.4419, 0.0574, 0.6123], ["O", "4e", 0.0524, 0.5058, 0.5981], ["O", "4e", 0.0948, 0.5537, 0.2387], ["O", "4e", 0.1551, 0.5606, 0.3989], ["O", "4e", 0.1361, 0.5912, 0.0705], ["O", "4e", 0.1702, 0.5248, 0.8338], ["O", "4e", 0.2072, 0.057, 0.0666], ["O", "4e", 0.2712, 0.641, 0.7112], ["O", "4e", 0.3128, 0.5882, 0.3714], ["O", "4e", 0.3184, 0.0663, 0.5193], ["O", "4e", 0.4339, 0.5474, 0.1851], ["O", "4e", 0.4701, 0.1115, 0.3938], ["O", "4e", 0.4849, 0.1422, 0.1313]], "relaxed_in": "r²SCAN", "starting_structure": "a calculated one from the Open Quantum Materials Database"}, "values": {"electron_mass_mₑ": 2.1, "electron_masses_by_direction_mₑ": {"at 3° from the normal to the bc plane": 1.3, "along b": 1.7, "at 3° from c": 14}, "electron_density_of_states_mass_mₑ": 2.8, "effective_density_of_conduction_states_at_300_K_per_cm3": 1.2e+20, "conduction_bottom_at": "Γ", "distance_to_the_next_conduction_band_eV": 0.0, "hole_mass_mₑ": 3.6, "hole_masses_by_direction_mₑ": {"along b": 1.4, "at 10° from [101]": 15, "at 11° from [10−1]": 28}, "hole_density_of_states_mass_mₑ": 6.9, "effective_density_of_valence_states_at_300_K_per_cm3": 4.5e+20, "valence_top_at": "near k = (0.42, 0.47, 0.08)", "distance_to_the_next_valence_band_eV": 0.0}, "ground_state": {"method": "r²SCAN", "program": "dft", "energy_above_hull_meV_per_atom": 0, "magnetic_order": "none"}, "notes_on_the_results": {"notes": ["The remaining notes are on the crystal's structure and ground state.", "The ground state's band edges weren't searched for again with spin–orbit coupling, so its gap with that may be too wide."]}, "run_times": {"this_property": ["r²SCAN single point with band energies, 7 runs (68 atoms, 12 k-points): from 18 s (bands at 1 k-point) to 4.9 min (bands at 320 k-points) on 16 vCPUs (AMD EPYC), summing to 18 min.", "BoltzTraP2, band interpolation and Boltzmann transport (68 atoms, 16 bands, 494 irreducible k-points): 11 s on 4 vCPUs (Intel Xeon).", "Together these used 4.8 vCPU-hours."]}}